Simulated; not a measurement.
{"formula": "C10H5F3N4S", "space_group": "P-1", "property": "band gap", "method": {"name": "HSE06, without phonons or spin–orbit coupling, but for the values that name the coupling", "program": "dft", "known_error": ""}, "notes": ["HSE06's band edges were sought on its k-mesh, at points where the ground state's bands lie at or near their edges, and where its own levels pointed to a narrower gap. So a place that symmetry doesn't fix is usually taken from those bands, and is only rough.", "Coordinates of k are in the reciprocal axes of the conventional cell."], "values": {"band_gap_eV": 3.18, "gap_type": "indirect", "valence_top_at": "zone-boundary point k = (0.5, −0.5, 0.5)", "conduction_bottom_at": "zone-boundary point k = (0, 0.5, −0.5)", "least_direct_gap_eV": 3.27, "least_direct_gap_at": "near k = (0.08, −0.43, 0.53)", "band_gap_with_spin_orbit_eV": 3.18}, "structure": {"cell": {"a": 7.059, "b": 7.776, "c": 9.65, "alpha": 109.05, "beta": 88.63, "gamma": 100.98}, "sites": [["C", "2i", 0.0037, 0.3493, 0.2126], ["C", "2i", 0.0009, 0.7742, 0.0528], ["C", "2i", 0.0849, 0.6759, 0.9217], ["C", "2i", 0.1687, 0.1599, 0.9605], ["C", "2i", 0.1685, 0.2817, 0.2256], ["C", "2i", 0.1928, 0.8801, 0.4917], ["C", "2i", 0.2392, 0.7476, 0.1915], ["C", "2i", 0.2484, 0.1841, 0.0952], ["C", "2i", 0.2495, 0.3098, 0.3651], ["C", "2i", 0.2571, 0.6096, 0.942], ["H", "2i", 0.0479, 0.7985, 0.4611], ["H", "2i", 0.1965, 0.0249, 0.5048], ["H", "2i", 0.2441, 0.8697, 0.5935], ["H", "2i", 0.3019, 0.4633, 0.7261], ["H", "2i", 0.4592, 0.4568, 0.861], ["N", "2i", 0.0778, 0.8097, 0.1882], ["N", "2i", 0.3084, 0.3355, 0.4824], ["N", "2i", 0.3307, 0.6498, 0.0774], ["N", "2i", 0.3473, 0.5069, 0.8326], ["S", "2i", 0.3581, 0.7847, 0.3574], ["F", "2i", 0.071, 0.5593, 0.6629], ["F", "2i", 0.2487, 0.0655, 0.8403], ["F", "2i", 0.4005, 0.1107, 0.1044]], "relaxed_in": "r²SCAN+rVV10", "starting_structure": "a measured one from the Crystallography Open Database"}, "ground_state": {"method": "r²SCAN+rVV10", "program": "dft", "energy_above_hull_meV_per_atom": 296, "band_gap_eV": 2.51, "magnetic_order": "none"}, "notes_on_the_results": {"notes": ["Spin–orbit coupling doesn't change the gap in r²SCAN on this structure, and so is taken not to change HSE06's.", "The remaining notes are on the crystal's structure and ground state.", "Its volume ends 8% smaller than in the measured structure from which it began. The calculation leaves out thermal and zero-point expansion."]}, "run_times": {"this_property": ["HSE06 single point with band energies (46 atoms, 24 k-points, bands at 5 k-points): 29 s on 32 vCPUs (AMD EPYC).", "r²SCAN single point, 2 runs (46 atoms): 8 s (24 k-points) and 17 s (96 k-points) on 16 vCPUs (AMD EPYC).", "r²SCAN single point with band energies, 3 runs (46 atoms, 24 k-points): from 7 s (bands at 30 k-points) to 19 s (bands at 107 k-points) on 16 vCPUs (AMD EPYC), summing to 40 s.", "r²SCAN+SOC single point with band energies (46 atoms, 24 k-points, with a search for the band edges over many further k-points): 38 s on 16 vCPUs (AMD EPYC).", "Together these used 43 vCPU-minutes.", "Of these, the runs added for a study of the band edges with spin–orbit coupling (methods run: r²SCAN, r²SCAN+SOC) used 27 vCPU-minutes.", "A calculation may also rest on runs that weren't added for it."]}}